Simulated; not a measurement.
{"material": "amorphous SiO₂/largely crystalline HfO₂ with an oxide layer of 50% Ce and 50% Dy", "family": "dipole layers between amorphous silica and largely crystalline hafnia", "design": {"dopant": "Ce", "codopant": "Dy", "share": 50}, "added_cations_1e14_per_cm2": {"Ce": 3.63, "Dy": 3.63}, "method": "Learned potentials made this structure. NEP89 quenched the two films, and PET-MAD relaxed them, and then, with every mass set to 25 u, melted the middle of the stack at 5000 K, held it at 3200 K for 4.5 ps, cooled it to 1400 K in 9 ps and then to 100 K, and relaxed it. r²SCAN in our DFT code at 500 eV (PAW, Γ point, dipole correction) then relaxed it for up to 12 steps, towards 0.12 eV/Å. Atoms tagged 0 stayed where the potentials put them, and those tagged 2 moved as one body. The undoped stacks' and crystalline oxides' values were calculated beforehand in our DFT code, with the same PAW files. A threshold shift is the vacuum step of a blank, which is the same stack with a layer of HfO₂, less this stack's. The learned potential is poor for open 4f shells, so it melted Y in place of Dy, and only the DFT relaxation tells the two apart. There Dy is trivalent, with its 4f electrons held in the core, so their levels are left out of the gap.", "check_against_measurements": "This method missed its check: for six elements, differences between mean shifts were 0.32 V off, where 0.25 was allowed and predicting no change gives 0.44. That supports a large change's direction, and not its size. The other quantities are unchecked. No measured shift was compared for Ce. Measured with Dy alone, in other stacks: about −0.25 V from a 1 nm cap, of which an unknown share reached the interface (Van Elshocht et al., Journal of Vacuum Science and Technology B 27, 209, 2009).", "limits": "There is no silicon channel, gate metal or fixed charge, and the layer was put at the interface by hand. The potentials have no explicit long-range electrostatics. PET-MAD's energies favour large dipoles more than r²SCAN's do, so it probably exaggerates differences between layers. The slab's free faces can set its gap. The melt's height is fixed by an assumed volume for each oxide, which the added thickness mostly repeats.", "note": "This is one small glass. Its step scatters from glass to glass by 0.6 to 1.2 V, depending on the layer, so only the mean of many is a prediction. A state's shares are as our DFT code divides it among the atoms, and another division would give other shares.", "caution": "Some of these results are doubtful; see the notes after them.", "zero_of_the_shifts": "The blank only adds HfO₂ to HfO₂, which should shift nothing, yet its vacuum step lies 0.26 ± 0.05 V from that of the stack with no layer, for an unknown cause. So the zero of these shifts is unsure by about that much, and those from the blank were mostly more negative than the measured ones.", "threshold_shift_of_all_cells_V": {"mean": -0.493, "standard_error": 0.064, "cells": 121, "mean_from_the_stack_with_no_layer": -0.224}, "r2SCAN": {"vacuum_step_hafnia_less_silica_eV": -0.203, "slab_gap_eV": 1.142, "highest_filled_state_shares": {"O": 0.95, "Si": 0.0, "Hf": 0.05, "Dy": 0.0, "Ce": 0.0}, "lowest_empty_state_shares": {"O": 0.04, "Si": 0.0, "Hf": 0.0, "Dy": 0.0, "Ce": 0.96}, "threshold_shift_V": -1.22, "largest_force_left_eV_per_angstrom": 0.082, "dopants": {"Ce": {"effective_coordination_number": 4.86, "oxygen_bond_angstrom": 2.236, "share_of_its_oxygens_on_Si": 0.26, "share_of_its_oxygens_on_Hf": 0.68}, "Dy": {"effective_coordination_number": 5.57, "oxygen_bond_angstrom": 2.266, "share_of_its_oxygens_on_Si": 0.4, "share_of_its_oxygens_on_Hf": 0.5}}, "Si_O_Si_bridges": 43, "oxygens_on_one_Si": 10, "O_O_bonds": 0}, "structure_from_the_learned_potentials": {"cell_angstrom": [10.5, 10.5, 29.0], "elements": "O O Si O O O O O O Si Si O Si Si Si O O O Si O O O Si O O O Si Si O O Si O O O Si O Si O O Si O O O O O Si O Si O Si Si O O Si Si Si O O O O O Si O O O O Si Si O O O O Hf Hf O Hf O O Hf O Hf O O Hf Hf O Hf O Hf O O O O O O Hf O O O O O Hf O Hf O O Hf Hf O O Hf O O O O O O O O O Hf O O O O Hf O O Hf Hf Hf O O Hf O Hf Hf O O O O O Hf O O O Dy Ce O O O O Ce O O O O Dy O Ce Ce O O Dy O Dy", "tags": "1000010001111101010001000001111010010001110111011001110010010001001010101112121211112221212222111111221111212121222121221211221211112222222211221111111111111111111111", "positions_angstrom": [[5.181, 4.341, 10.018], [2.27, 1.735, 8.236], [4.449, 5.534, 6.038], [8.019, 7.15, 5.046], [8.524, 3.012, 6.27], [0.315, 7.53, 10.358], [5.318, 6.712, 5.298], [0.569, 9.319, 8.486], [6.514, 10.289, 7.536], [2.952, 0.798, 9.401], [2.772, 5.971, 12.013], [5.897, 8.311, 9.57], [0.738, 1.342, 11.423], [10.287, 10.075, 13.593], [6.81, 8.898, 8.354], [2.756, 3.011, 14.551], [5.598, 1.404, 5.673], [8.328, 9.077, 8.969], [6.651, 0.181, 5.938], [6.735, 7.722, 7.244], [9.37, 0.597, 7.69], [10.146, 0.465, 12.202], [8.494, 4.187, 7.383], [1.124, 5.967, 8.161], [9.398, 8.479, 6.737], [2.342, 7.92, 7.015], [1.857, 1.486, 6.648], [9.795, 3.626, 9.996], [4.22, 1.314, 10.244], [10.242, 3.041, 16.569], [7.564, 3.318, 12.101], [7.057, 4.287, 8.083], [1.974, 4.676, 12.547], [2.818, 5.676, 5.944], [5.484, 4.293, 8.428], [9.259, 8.806, 13.539], [4.62, 2.615, 6.171], [8.17, 0.663, 5.501], [8.886, 5.684, 6.967], [5.669, 8.75, 11.138], [2.234, 7.174, 12.909], [6.551, 4.589, 12.337], [1.88, 10.378, 6.416], [4.37, 5.855, 12.072], [8.4, 3.669, 10.765], [0.935, 6.195, 9.766], [4.791, 5.529, 7.634], [2.627, 3.278, 12.994], [6.46, 8.024, 12.355], [1.972, 9.331, 7.65], [1.638, 6.504, 6.695], [0.198, 4.893, 10.362], [6.205, 10.283, 11.04], [5.114, 4.495, 11.633], [9.27, 1.555, 6.366], [6.573, 7.714, 5.624], [2.457, 6.255, 10.437], [0.367, 1.914, 6.089], [4.869, 4.063, 5.439], [6.464, 2.186, 11.671], [4.868, 2.918, 7.772], [9.285, 6.987, 6.084], [3.149, 9.836, 8.642], [4.16, 3.333, 12.349], [9.59, 3.572, 8.411], [6.321, 9.27, 5.151], [5.323, 1.04, 11.499], [9.541, 9.507, 7.993], [1.782, 0.395, 10.537], [3.066, 2.214, 5.851], [0.057, 2.264, 10.339], [0.346, 6.641, 5.693], [4.943, 5.215, 19.64], [8.458, 4.875, 19.608], [10.122, 8.817, 19.302], [3.123, 0.796, 22.417], [6.71, 0.633, 20.329], [8.372, 9.887, 21.938], [4.9, 1.226, 19.739], [6.621, 7.482, 23.951], [10.115, 2.216, 18.403], [0.454, 5.181, 15.126], [10.094, 5.974, 20.299], [7.41, 7.841, 14.163], [10.122, 6.043, 22.428], [3.118, 4.669, 23.902], [8.376, 3.379, 23.524], [6.252, 9.607, 14.756], [4.874, 8.63, 23.522], [8.666, 0.664, 18.064], [1.374, 7.159, 22.136], [4.871, 1.914, 22.131], [4.873, 7.162, 22.133], [3.12, 9.92, 23.885], [8.826, 5.872, 17.891], [8.469, 10.073, 19.789], [5.036, 3.163, 19.397], [10.149, 0.74, 20.272], [6.814, 4.379, 15.728], [10.01, 3.536, 19.919], [10.121, 7.482, 23.951], [3.123, 6.042, 22.428], [0.982, 0.674, 18.013], [1.215, 4.769, 19.778], [5.711, 7.017, 15.012], [2.798, 8.276, 15.558], [6.622, 6.046, 22.425], [6.26, 2.986, 17.466], [10.126, 2.229, 23.945], [5.484, 0.975, 17.9], [8.373, 8.633, 23.523], [7.615, 8.785, 18.525], [8.378, 4.638, 21.945], [1.377, 1.913, 22.126], [1.368, 9.885, 21.938], [4.331, 6.567, 18.061], [6.625, 9.925, 23.894], [3.057, 0.63, 20.241], [4.878, 9.886, 21.939], [10.127, 4.671, 23.902], [1.337, 10.047, 19.628], [3.123, 2.226, 23.951], [6.706, 5.816, 20.345], [1.596, 3.215, 18.555], [4.868, 4.635, 21.946], [4.872, 3.378, 23.526], [6.136, 4.975, 18.009], [6.623, 4.672, 23.896], [5.118, 5.58, 16.312], [2.55, 7.186, 17.329], [9.255, 7.748, 17.727], [3.058, 5.638, 20.296], [8.371, 7.162, 22.134], [10.124, 0.794, 22.418], [6.622, 2.232, 23.947], [1.373, 8.629, 23.523], [6.622, 0.796, 22.419], [3.125, 7.479, 23.954], [10.122, 9.923, 23.893], [8.374, 1.913, 22.131], [3.563, 0.233, 15.366], [1.357, 5.78, 18.014], [1.375, 3.378, 23.524], [1.373, 4.634, 21.943], [2.348, 8.934, 18.321], [10.305, 0.288, 15.02], [4.736, 1.916, 14.802], [7.212, 10.287, 16.636], [4.487, 3.498, 16.488], [8.243, 8.387, 16.056], [1.721, 2.112, 12.395], [6.79, 1.77, 15.848], [8.835, 4.178, 15.292], [3.146, 5.737, 15.908], [0.422, 7.978, 16.504], [8.068, 3.208, 18.414], [4.597, 0.729, 12.908], [1.9, 3.994, 16.473], [1.279, 9.4, 13.375], [4.204, 9.004, 14.138], [0.348, 7.086, 14.422], [4.081, 8.758, 11.554], [8.487, 3.1, 13.374], [1.871, 8.706, 11.303], [8.716, 6.274, 14.284], [1.577, 10.112, 16.196]]}, "structure_after_r2SCAN": {"cell_angstrom": [10.5, 10.5, 29.0], "elements": "O O Si O O O O O O Si Si O Si Si Si O O O Si O O O Si O O O Si Si O O Si O O O Si O Si O O Si O O O O O Si O Si O Si Si O O Si Si Si O O O O O Si O O O O Si Si O O O O Hf Hf O Hf O O Hf O Hf O O Hf Hf O Hf O Hf O O O O O O Hf O O O O O Hf O Hf O O Hf Hf O O Hf O O O O O O O O O Hf O O O O Hf O O Hf Hf Hf O O Hf O Hf Hf O O O O O Hf O O O Dy Ce O O O O Ce O O O O Dy O Ce Ce O O Dy O Dy", "tags": "1000010001111101010001000001111010010001110111011001110010010001001010101112121211112221212222111111221111212121222121221211221211112222222211221111111111111111111111", "positions_angstrom": [[5.19, 4.341, 10.014], [2.27, 1.735, 8.236], [4.449, 5.534, 6.038], [8.019, 7.15, 5.046], [8.524, 3.012, 6.27], [0.342, 7.553, 10.336], [5.318, 6.712, 5.298], [0.569, 9.319, 8.486], [6.514, 10.289, 7.536], [2.968, 0.807, 9.385], [2.798, 5.979, 11.97], [5.878, 8.282, 9.526], [0.763, 1.377, 11.373], [10.275, 10.117, 13.475], [6.81, 8.898, 8.354], [2.782, 2.979, 14.504], [5.598, 1.404, 5.673], [8.327, 9.072, 8.966], [6.651, 0.181, 5.938], [6.735, 7.722, 7.244], [9.37, 0.597, 7.69], [10.125, 0.527, 12.107], [8.494, 4.187, 7.383], [1.124, 5.967, 8.161], [9.398, 8.479, 6.737], [2.342, 7.92, 7.015], [1.857, 1.486, 6.648], [9.803, 3.653, 9.988], [4.242, 1.343, 10.2], [10.394, 3.097, 16.39], [7.596, 3.313, 12.085], [7.057, 4.287, 8.083], [2.013, 4.676, 12.5], [2.818, 5.676, 5.944], [5.484, 4.293, 8.428], [9.263, 8.843, 13.373], [4.62, 2.615, 6.171], [8.17, 0.663, 5.501], [8.886, 5.684, 6.967], [5.672, 8.762, 11.073], [2.242, 7.196, 12.829], [6.581, 4.582, 12.323], [1.88, 10.378, 6.416], [4.394, 5.864, 12.057], [8.399, 3.651, 10.73], [0.941, 6.206, 9.759], [4.791, 5.529, 7.634], [2.656, 3.277, 12.956], [6.477, 8.046, 12.272], [1.972, 9.331, 7.65], [1.638, 6.504, 6.695], [0.16, 4.945, 10.376], [6.215, 10.29, 10.929], [5.142, 4.503, 11.627], [9.27, 1.555, 6.366], [6.573, 7.714, 5.624], [2.476, 6.24, 10.393], [0.367, 1.914, 6.089], [4.869, 4.063, 5.439], [6.499, 2.173, 11.661], [4.868, 2.918, 7.772], [9.285, 6.987, 6.084], [3.149, 9.836, 8.642], [4.202, 3.331, 12.344], [9.59, 3.572, 8.411], [6.321, 9.27, 5.151], [5.353, 1.043, 11.437], [9.541, 9.507, 7.993], [1.8, 0.413, 10.51], [3.066, 2.214, 5.851], [0.142, 2.331, 10.29], [0.346, 6.641, 5.693], [5.049, 5.322, 19.478], [8.55, 4.999, 19.407], [10.224, 8.954, 19.121], [3.226, 0.974, 22.194], [6.836, 0.788, 20.106], [8.476, 10.065, 21.715], [5.002, 1.319, 19.549], [6.724, 7.66, 23.728], [10.221, 2.321, 18.252], [0.521, 5.256, 14.994], [10.169, 6.136, 20.05], [7.48, 7.888, 14.057], [10.225, 6.221, 22.205], [3.222, 4.847, 23.678], [8.479, 3.557, 23.301], [6.343, 9.68, 14.605], [4.977, 8.808, 23.299], [8.761, 0.782, 17.866], [1.477, 7.337, 21.912], [4.974, 2.092, 21.908], [4.976, 7.34, 21.91], [3.224, 10.098, 23.662], [8.907, 5.978, 17.657], [8.575, 10.199, 19.601], [5.182, 3.257, 19.234], [10.252, 0.898, 20.047], [6.868, 4.461, 15.564], [10.096, 3.679, 19.731], [10.224, 7.66, 23.728], [3.226, 6.22, 22.205], [1.097, 0.788, 17.817], [1.308, 4.907, 19.592], [5.741, 7.138, 14.888], [2.847, 8.339, 15.402], [6.725, 6.224, 22.202], [6.35, 3.076, 17.316], [10.23, 2.407, 23.721], [5.58, 1.061, 17.707], [8.476, 8.811, 23.3], [7.709, 8.908, 18.353], [8.481, 4.816, 21.722], [1.48, 2.091, 21.903], [1.471, 10.063, 21.714], [4.446, 6.682, 17.87], [6.728, 10.103, 23.671], [3.147, 0.764, 20.026], [4.981, 10.064, 21.716], [10.23, 4.849, 23.679], [1.449, 10.171, 19.438], [3.226, 2.404, 23.728], [6.814, 5.978, 20.124], [1.712, 3.328, 18.417], [4.971, 4.813, 21.722], [4.975, 3.556, 23.303], [6.228, 5.06, 17.844], [6.726, 4.85, 23.673], [5.192, 5.647, 16.159], [2.655, 7.269, 17.176], [9.353, 7.851, 17.589], [3.155, 5.797, 20.068], [8.474, 7.34, 21.91], [10.228, 0.972, 22.195], [6.726, 2.41, 23.724], [1.476, 8.807, 23.299], [6.726, 0.974, 22.196], [3.228, 7.657, 23.731], [10.225, 10.101, 23.67], [8.477, 2.091, 21.908], [3.665, 0.244, 15.276], [1.428, 5.878, 17.809], [1.478, 3.556, 23.301], [1.476, 4.812, 21.72], [2.42, 9.026, 18.131], [10.283, 0.308, 14.907], [4.804, 1.944, 14.712], [7.327, 10.387, 16.471], [4.565, 3.573, 16.338], [8.333, 8.452, 15.901], [1.753, 2.11, 12.365], [6.876, 1.866, 15.68], [8.914, 4.231, 15.233], [3.232, 5.819, 15.737], [0.489, 8.074, 16.326], [8.21, 3.344, 18.132], [4.622, 0.712, 12.829], [2.001, 4.073, 16.345], [1.269, 9.443, 13.265], [4.304, 9.025, 14.054], [0.371, 7.147, 14.303], [4.094, 8.78, 11.498], [8.554, 3.104, 13.327], [1.898, 8.734, 11.24], [8.776, 6.317, 14.162], [1.62, 10.182, 16.031]]}, "notes_on_the_results": {"known_limit": "Where our DFT code holds a lanthanide's 4f shell in the core, it uses pslibrary's PAW files with an added f projector. That projector was set by agreement with VASP, so a repeat in VASP isn't wholly independent. "}, "run_times": ["melt and quench of 2 cells with the learned potential PET-MAD, 64 runs (166 atoms): 2,069 to 6,482 s each on 4 vCPUs (AMD EPYC, Intel Xeon).", "r²SCAN relaxation in our DFT code, 128 runs (166 atoms): 449 to 12,205 s each on 16 vCPUs (AMD EPYC, Intel Xeon).", "HSE06 single point in our DFT code, 3 runs (166 atoms): 586 to 864 s each on 16 vCPUs (AMD EPYC, Intel Xeon)."]}